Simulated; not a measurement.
{"formula": "La2ZrSe5", "space_group": "Pnma", "property": "dielectric response", "method": {"name": "r²SCAN perturbation theory for the field, and r²SCAN+rVV10 finite displacements for the vibrations, at 0 K", "program": "dft"}, "notes": ["In our tests on crystals that have gaps under 1.5 eV and no Pb or Bi, the electronic permittivity was up to 40% off.", "The indices and the reflectance, at normal incidence, hold well below the gap and above the vibrations, and the polarisability is by Clausius and Mossotti's relation. A single permittivity is a mean over directions, and the single index and the reflectance follow from the mean electronic permittivity. The principal indices are listed lowest first, and the birefringence is their spread.", "Tensors have x along a and y in the plane of a and b, and a Born tensor is that of the atom at its site's listed position, with a row for each direction of the field. An element's sites are numbered in the structure's order.", "The listed frequencies are harmonic, at Γ and transverse, with each degenerate set given once. Stability away from Γ wasn't calculated."], "caution": "Some of these results are doubtful; see the notes after them.", "structure": {"cell": {"a": 11.999, "b": 8.558, "c": 7.734}, "sites": [["La", "8d", 0.1724, 0.0001, 0.0568], ["Zr", "4c", 0.0099, 0.25, 0.5756], ["Se", "4c", 0.0048, 0.25, 0.9445], ["Se", "4c", 0.1913, 0.25, 0.3572], ["Se", "4c", 0.2908, 0.25, 0.8388], ["Se", "8d", 0.0747, 0.5366, 0.6771]], "relaxed_in": "r²SCAN+rVV10", "starting_structure": "a calculated one from the Materials Project"}, "values": {"static_permittivity": 21.7, "electronic_permittivity": 9.75, "ionic_permittivity": 11.9, "refractive_index": 3.12, "principal_refractive_indices": [3.066, 3.086, 3.216], "birefringence": 0.15, "reflectance_below_the_gap": 0.265, "electronic_polarisability_Å3_per_formula_unit": 35.3, "static_permittivity_tensor": [[24.2, 0, 0], [0, 21.4, 0], [0, 0, 19.4]], "electronic_permittivity_tensor": [[9.4, 0, 0], [0, 10.3, 0], [0, 0, 9.52]], "born_charges_e": [{"site": "La", "mean": 4.28, "tensor": [[4.44, 0.24, -0.06], [-0.05, 4.32, -0.33], [0.1, -0.35, 4.1]]}, {"site": "Zr", "mean": 4.58, "tensor": [[4.12, 0, -0.45], [0, 5.94, 0], [-0.72, 0, 3.68]]}, {"site": "Se1", "mean": -2.66, "tensor": [[-2.81, 0, -0.26], [0, -3.02, 0], [-0.42, 0, -2.14]]}, {"site": "Se2", "mean": -2.71, "tensor": [[-2.37, 0, 0.08], [0, -2.87, 0], [0.07, 0, -2.88]]}, {"site": "Se3", "mean": -2.71, "tensor": [[-2.83, 0, 0.35], [0, -2.93, 0], [-0.22, 0, -2.37]]}, {"site": "Se4", "mean": -2.54, "tensor": [[-2.49, 0, -0.2], [-0.06, -2.88, 0.41], [-0.05, 0.23, -2.24]]}], "infrared_active_frequencies_cm-1": [59, 61, 74, 80, 82, 90, 91, 97, 113, 114, 119, 123, 126, 133, 134, 138, 144, 146, 147, 148, 151, 154, 156, 159, 159, 177, 184, 190, 197, 199, 201, 207, 209, 213, 235], "permittivity_that_each_adds": [0.95, 0.29, 0.01, 0.04, 1.93, 0.84, 0.08, 0.0, 0.06, 0.02, 0.25, 0.1, 0.06, 0.67, 0.08, 1.51, 0.19, 0.07, 0.19, 0.49, 0.12, 0.03, 0.18, 0.27, 0.14, 1.23, 0.0, 0.49, 0.04, 0.11, 0.5, 0.63, 0.29, 0.01, 0.03], "other_optical_frequencies_cm-1": [42, 46, 59, 65, 71, 74, 76, 80, 85, 86, 88, 90, 94, 98, 99, 102, 106, 107, 108, 108, 110, 111, 115, 120, 124, 127, 128, 128, 130, 132, 135, 136, 140, 142, 146, 147, 147, 149, 151, 156, 160, 162, 166, 171, 175, 179, 180, 192, 193, 194, 194, 201, 202, 207, 212, 214, 225, 225], "highest_polar_longitudinal_frequency_cm-1": 249}, "ground_state": {"method": "r²SCAN+rVV10", "program": "dft", "energy_above_hull_meV_per_atom": 0, "magnetic_order": "none"}, "notes_on_the_results": {"notes": ["The least direct gap is only 1.07 eV in r²SCAN+rVV10, whose gaps are usually too narrow, so the electronic permittivity and the figures that grow with it may be too large. In our tests r²SCAN's ε∞ was 7% above measurement in GaAs, but 29% in Cu₂O, whose band edge has d states.", "Of the 11.9 that the ions add to the mean permittivity, 1.93 comes from the vibration at 82 cm⁻¹ (kinetic energy 58% Se, 28% La and 14% Zr), 1.51 from that at 138 cm⁻¹ (76% Se and 23% La) and 1.23 from that at 177 cm⁻¹ (77% Se and 16% La). The lowest vibration that adds 0.1 or more is at 59 cm⁻¹ (69% Se, 18% Zr and 13% La), and adds 0.95. The polar vibrations' mean frequency, weighted by what each adds and taken over inverse squares, is 105 cm⁻¹.", "The lowest optical vibration's kinetic energy is 62% La and 38% Se, and the highest one's 51% Zr and 45% Se.", "The structure's symmetry forbids piezoelectricity.", "The remaining notes are on the crystal's structure and ground state.", "At its size, the gap in r²SCAN+rVV10 is typically 20 to 40% too narrow, by our tests, and can be under half the real one."], "on_the_method": {"known_error": "In our tests against measurements, in r²SCAN, electronic permittivities over 5, in transition metals' compounds, were typically 16% too high (12 crystals), and static ones from 20 to 40 were 16% off (20, mostly measured at room temperature)."}}, "run_times": {"this_property": ["r²SCAN+rVV10 finite-difference Γ-point phonons with their ground state (32 atoms, 36 k-points): 20 min on 16 vCPUs (Intel Xeon).", "r²SCAN DFPT permittivity and Born charges with their ground state (32 atoms, 36 k-points, further k-points of its own for the field's response): 2.2 min on 16 vCPUs (AMD EPYC).", "Together these used 5.9 vCPU-hours."]}}